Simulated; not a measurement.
{"material": "amorphous Hf₀.₆Al₀.₄O₁.₈ on AlGaAs₂", "family": "amorphous insulators on silicon, germanium and other cubic channels", "design": {"channel": "AlGaAs2", "host": "Hf", "guest": "Al", "share": 0.4, "nitrogen": 0}, "what": "one periodic stack of amorphous Hf₀.₆Al₀.₄O₁.₈ and AlGaAs₂(001), with two interfaces", "formula": "Al44Ga24Hf30As40O102", "method": "A stack is periodic, with two abrupt interfaces on AlGaAs₂(001), and has no native oxide, interlayer, hydrogen or fixed charge. Both of the channel's faces end in Al and Ga. The insulator has just enough extra anions to take the electrons of the faces' cut bonds. The channel is an unstrained, ordered cell of eight atoms, and not a random alloy. The insulator was melted and quenched between the faces by the learned potential PET-MAD, with every mass set to 25 u, under restraints that keep the channel whole, its back bonds free of anions, the anions apart and the film unpolarised. Then r²SCAN relaxed it for up to about eight steps at one k-point, with the channel's inner planes held, and lined up the two sides by the potentials at their atoms. The insulator's edges are medians over 6 cells of the glass alone, which PET-MAD quenched and r²SCAN relaxed. They are from PBE0 with 1/ε∞ of exact exchange, in one snapshot of PET-MAD's zero-point and 300 K vibrations. The channel's edges are HSE06's at r²SCAN's lattice, with the valence edge raised as spin–orbit coupling raises r²SCAN's. The code is our DFT code, but for the channel's lattice and spin–orbit shift and the glass's ε∞, which are VASP's.", "check_against_measurements": {"summary": "This method failed its check, against internal photoemission from one group on 12 channels and photoemission from seven groups on silicon. Between channels, a change in the insulator's conduction edge over the channel's valence edge was 0.68 eV off (root mean square), where 0.5 was allowed and predicting no change gives 0.70. A change of insulator was 0.69 eV off for electrons, against 0.64, and 0.87 for holes, against 0.92. Without silica, both were about twice as far off as predicting no change. Against internal photoemission, the conduction edges of insulators other than silica lay 0.5 eV too low on silicon, on average, and 0.5 eV too high on germanium. Barriers for holes were 0.7 eV too high on average, and Al₂O₃'s and HfO₂'s on silicon 0.9 to 2.3 eV too high. Nine of the alloy channels weren't compared, SiGe among them. The channel's gap, which the barrier for electrons subtracts, is unchecked, as are the density, the permittivity and the bonds.", "properties": {}}, "caveats": ["The potential feels no long-range field, and it sets where the ions near the interface end up, and so the interface's dipole. Melting eight pairs again in r²SCAN moved their mean barriers by up to 0.7 eV, and the standard errors leave that out.", "A stack has a gap if r²SCAN gives it over 0.3 eV at its one k-point. The others are averaged in, and the mean is unsound if they are the majority.", "By our own rule, a cell is partly crystallised if its cations' strongest Bragg peak is over half a perfect crystal's. Glassy ones have 0.15 to 0.4 of it, and some lie between.", "The hybrid's gaps of these glasses can miss those of real films by about 2 eV either way. Silica's is 9.9 eV against a measured 8.9 (Afanas'ev and Stesmans, 2000)."], "this_stack": {"electron_barrier_ev": 1.409, "hole_barrier_ev": 3.434, "r2scan_gap_at_one_k_point_ev": 1.883}, "mean_of_all_stacks": {"electron_barrier_ev": 1.613, "hole_barrier_ev": 3.233, "percent_with_a_gap": 100.0}, "partly_crystallised": false, "strongest_bragg_peak_of_the_cations": 0.174, "mean_atom_of_the_channel_faces": {"bonds_to_insulator_anions": 2.125, "bonds_to_insulator_cations": 0.188, "bonds_along_the_face": 0.0, "share_with_under_four_bonds": 0.0}, "largest_force_left_ev_angstrom": 0.061, "quench_ps": 13.8, "structure_from_learned_potential": {"lattice_angstrom": [[11.347, 0.0, 0.0], [0.0, 11.347, 0.0], [0.0, 0.0, 30.949]], "sites_fractional": [["Al", 0.0258, 0.0113, 0.4596], ["Ga", 0.2205, 0.2368, 0.4586], ["Al", 0.9542, 0.5294, 0.4713], ["Ga", 0.2086, 0.7102, 0.4617], ["Al", 0.563, 0.0512, 0.4612], ["Ga", 0.7715, 0.2784, 0.4507], ["Al", 0.5095, 0.5175, 0.4616], ["Ga", 0.7192, 0.7416, 0.4457], ["As", 0.1089, 0.3886, 0.4193], ["As", 0.3825, 0.1297, 0.42], ["As", 0.1319, 0.8722, 0.4136], ["As", 0.3649, 0.6173, 0.4143], ["As", 0.6199, 0.3832, 0.4114], ["As", 0.8862, 0.126, 0.4133], ["As", 0.6132, 0.8916, 0.409], ["As", 0.8705, 0.63, 0.4086], ["Al", 0.0058, 0.256, 0.368], ["Ga", 0.2585, 0.0007, 0.3694], ["Al", 0.0038, 0.7543, 0.3665], ["Ga", 0.2451, 0.4918, 0.3685], ["Al", 0.498, 0.2506, 0.368], ["Ga", 0.756, 0.0047, 0.3661], ["Al", 0.4897, 0.7477, 0.3675], ["Ga", 0.7476, 0.5007, 0.3652], ["As", 0.1246, 0.125, 0.3208], ["As", 0.3754, 0.375, 0.3208], ["As", 0.1246, 0.625, 0.3208], ["As", 0.3754, 0.875, 0.3208], ["As", 0.6246, 0.125, 0.3208], ["As", 0.8754, 0.375, 0.3208], ["As", 0.6246, 0.625, 0.3208], ["As", 0.8754, 0.875, 0.3208], ["Al", 0.0, 0.0, 0.275], ["Ga", 0.25, 0.25, 0.275], ["Al", 0.0, 0.5, 0.275], ["Ga", 0.25, 0.75, 0.275], ["Al", 0.5, 0.0, 0.275], ["Ga", 0.75, 0.25, 0.275], ["Al", 0.5, 0.5, 0.275], ["Ga", 0.75, 0.75, 0.275], ["As", 0.1246, 0.375, 0.2292], ["As", 0.3754, 0.125, 0.2292], ["As", 0.1246, 0.875, 0.2292], ["As", 0.3754, 0.625, 0.2292], ["As", 0.6246, 0.375, 0.2292], ["As", 0.8754, 0.125, 0.2292], ["As", 0.6246, 0.875, 0.2292], ["As", 0.8754, 0.625, 0.2292], ["Al", 0.0, 0.25, 0.1833], ["Ga", 0.25, 0.0, 0.1833], ["Al", 0.0, 0.75, 0.1833], ["Ga", 0.25, 0.5, 0.1833], ["Al", 0.5, 0.25, 0.1833], ["Ga", 0.75, 0.0, 0.1833], ["Al", 0.5, 0.75, 0.1833], ["Ga", 0.75, 0.5, 0.1833], ["As", 0.1246, 0.125, 0.1375], ["As", 0.3754, 0.375, 0.1375], ["As", 0.1246, 0.625, 0.1375], ["As", 0.3754, 0.875, 0.1375], ["As", 0.6246, 0.125, 0.1375], ["As", 0.8754, 0.375, 0.1375], ["As", 0.6246, 0.625, 0.1375], ["As", 0.8754, 0.875, 0.1375], ["Al", 0.0075, 0.9967, 0.0876], ["Ga", 0.2477, 0.2544, 0.0923], ["Al", 0.9981, 0.5033, 0.0928], ["Ga", 0.2454, 0.7629, 0.0881], ["Al", 0.4975, 0.0054, 0.0912], ["Ga", 0.7484, 0.2481, 0.0891], ["Al", 0.4981, 0.4992, 0.0917], ["Ga", 0.7556, 0.7492, 0.093], ["As", 0.1234, 0.3811, 0.0472], ["As", 0.3774, 0.141, 0.0454], ["As", 0.1349, 0.8904, 0.034], ["As", 0.3778, 0.6331, 0.048], ["As", 0.615, 0.3704, 0.0439], ["As", 0.8807, 0.1227, 0.0417], ["As", 0.6356, 0.8834, 0.0501], ["As", 0.8928, 0.639, 0.0465], ["Al", 0.02, 0.2429, 0.0001], ["Ga", 0.2542, 0.0626, 0.9873], ["Al", 0.0156, 0.7498, 0.986], ["Ga", 0.2328, 0.529, 0.0057], ["Al", 0.496, 0.2449, 0.9905], ["Ga", 0.7861, 0.963, 0.9998], ["Al", 0.5228, 0.7471, 0.0071], ["Ga", 0.7394, 0.5233, 0.0165], ["O", 0.1328, 0.1744, 0.9673], ["O", 0.451, 0.157, 0.6541], ["O", 0.5417, 0.7161, 0.6998], ["Al", 0.8246, 0.2729, 0.6789], ["Hf", 0.1034, 0.8862, 0.7135], ["O", 0.2469, 0.2658, 0.5196], ["Al", 0.155, 0.9721, 0.8622], ["Al", 0.9865, 0.5449, 0.8428], ["O", 0.8437, 0.9951, 0.6418], ["Al", 0.6893, 0.6298, 0.5238], ["O", 0.9723, 0.914, 0.4973], ["Hf", 0.3614, 0.3699, 0.5552], ["O", 0.2776, 0.5013, 0.9488], ["O", 0.8696, 0.3885, 0.4834], ["Al", 0.521, 0.132, 0.7929], ["Hf", 0.488, 0.8267, 0.6396], ["O", 0.4661, 0.6435, 0.6231], ["O", 0.3344, 0.6242, 0.7097], ["Hf", 0.6621, 0.8824, 0.5562], ["O", 0.2747, 0.5243, 0.5677], ["O", 0.5108, 0.207, 0.5589], ["O", 0.4839, 0.8383, 0.9647], ["O", 0.5114, 0.7259, 0.8531], ["Al", 0.4065, 0.8265, 0.8794], ["O", 0.3403, 0.7914, 0.5929], ["Hf", 0.1583, 0.619, 0.6944], ["O", 0.1756, 0.1121, 0.885], ["O", 0.5887, 0.9841, 0.7936], ["Hf", 0.1964, 0.8851, 0.6071], ["Hf", 0.1808, 0.6324, 0.9155], ["Hf", 0.7026, 0.6654, 0.842], ["O", 0.729, 0.9472, 0.941], ["O", 0.4055, 0.8336, 0.7704], ["O", 0.3444, 0.5932, 0.7983], ["Al", 0.938, 0.1754, 0.755], ["Hf", 0.8575, 0.4088, 0.9104], ["O", 0.7845, 0.6637, 0.6824], ["O", 0.76, 0.2682, 0.5574], ["Hf", 0.3157, 0.9858, 0.7874], ["O", 0.7245, 0.7045, 0.9098], ["O", 0.1784, 0.7518, 0.7472], ["O", 0.4063, 0.3004, 0.9491], ["Hf", 0.8355, 0.7923, 0.6381], ["O", 0.6274, 0.4612, 0.667], ["Hf", 0.8579, 0.1349, 0.5983], ["Al", 0.3732, 0.294, 0.6489], ["O", 0.3081, 0.7242, 0.5076], ["O", 0.534, 0.5237, 0.9194], ["O", 0.6162, 0.2487, 0.8061], ["O", 0.5857, 0.5172, 0.8297], ["O", 0.9443, 0.641, 0.6227], ["O", 0.4228, 0.1074, 0.7487], ["O", 0.341, 0.9645, 0.6428], ["O", 0.9802, 0.5981, 0.7097], ["Hf", 0.2274, 0.4595, 0.8288], ["O", 0.2503, 0.2189, 0.6822], ["O", 0.1283, 0.6396, 0.9813], ["O", 0.0675, 0.26, 0.7339], ["O", 0.7262, 0.3438, 0.872], ["Al", 0.4051, 0.4389, 0.9193], ["Hf", 0.5507, 0.9858, 0.9441], ["O", 0.5247, 0.9372, 0.8817], ["Al", 0.8716, 0.5401, 0.6624], ["Hf", 0.1014, 0.5819, 0.5892], ["Al", 0.9828, 0.953, 0.8096], ["O", 0.6798, 0.4971, 0.5566], ["O", 0.3397, 0.5277, 0.8748], ["O", 0.5197, 0.9533, 0.5915], ["Hf", 0.0906, 0.1489, 0.676], ["O", 0.9681, 0.8452, 0.7702], ["Al", 0.6517, 0.5953, 0.9404], ["O", 0.7001, 0.721, 0.7782], ["O", 0.7609, 0.8423, 0.85], ["O", 0.8668, 0.4108, 0.6998], ["O", 0.6571, 0.1754, 0.4784], ["O", 0.8575, 0.5941, 0.518], ["Hf", 0.7984, 0.2093, 0.8337], ["Hf", 0.8509, 0.4268, 0.5505], ["O", 0.2991, 0.7517, 0.9102], ["O", 0.9522, 0.3105, 0.9557], ["O", 0.7416, 0.0464, 0.5613], ["O", 0.4487, 0.4819, 0.5129], ["O", 0.2974, 0.249, 0.6001], ["O", 0.1252, 0.6151, 0.8517], ["Hf", 0.4039, 0.0886, 0.5944], ["O", 0.5885, 0.1337, 0.9739], ["Hf", 0.9719, 0.4456, 0.7543], ["Al", 0.4492, 0.5896, 0.8412], ["O", 0.2947, 0.9058, 0.8497], ["O", 0.6619, 0.8151, 0.6228], ["Hf", 0.2483, 0.3376, 0.7328], ["O", 0.4625, 0.3946, 0.6123], ["Al", 0.3911, 0.0469, 0.6933], ["O", 0.5726, 0.9937, 0.5127], ["O", 0.8242, 0.4429, 0.6174], ["O", 0.1531, 0.4811, 0.7404], ["Hf", 0.8594, 0.726, 0.7413], ["Hf", 0.5866, 0.8466, 0.7426], ["Al", 0.6499, 0.9541, 0.846], ["O", 0.7497, 0.8946, 0.7235], ["O", 0.1211, 0.1139, 0.4839], ["O", 0.843, 0.8258, 0.5743], ["O", 0.1069, 0.9923, 0.6498], ["O", 0.3671, 0.062, 0.9373], ["O", 0.9046, 0.0838, 0.8002], ["O", 0.1539, 0.5163, 0.6442], ["O", 0.0224, 0.4577, 0.5581], ["O", 0.8393, 0.5552, 0.8645], ["O", 0.0252, 0.4533, 0.8971], ["Hf", 0.3517, 0.1902, 0.8889], ["Hf", 0.8583, 0.832, 0.9112], ["O", 0.8974, 0.8561, 0.9768], ["O", 0.2406, 0.0324, 0.5669], ["Hf", 0.9459, 0.7684, 0.5258], ["O", 0.9118, 0.5905, 0.7878], ["O", 0.8167, 0.1535, 0.7163], ["O", 0.4621, 0.3272, 0.8725], ["O", 0.0614, 0.6475, 0.4864], ["O", 0.1384, 0.9962, 0.8037], ["O", 0.0032, 0.9205, 0.8664], ["O", 0.7539, 0.7822, 0.5041], ["Al", 0.149, 0.1437, 0.5407], ["O", 0.7668, 0.4938, 0.9555], ["O", 0.6285, 0.6407, 0.9936], ["O", 0.9319, 0.2431, 0.8756], ["O", 0.1617, 0.7771, 0.6621], ["O", 0.3987, 0.1131, 0.8305], ["Al", 0.3235, 0.703, 0.759], ["O", 0.6302, 0.6117, 0.4708], ["O", 0.7158, 0.0823, 0.8619], ["O", 0.251, 0.9915, 0.7236], ["O", 0.9391, 0.8379, 0.6901], ["O", 0.8749, 0.3043, 0.7809], ["O", 0.3029, 0.3374, 0.7912], ["O", 0.0043, 0.7313, 0.9252], ["O", 0.0905, 0.7643, 0.5701], ["O", 0.229, 0.3272, 0.8797], ["Al", 0.59, 0.3644, 0.8451], ["Al", 0.8484, 0.9991, 0.6994], ["Hf", 0.648, 0.3809, 0.6115], ["O", 0.0002, 0.046, 0.721], ["Hf", 0.4824, 0.5559, 0.6762], ["O", 0.7243, 0.2344, 0.6381], ["O", 0.9545, 0.2254, 0.6487], ["O", 0.5095, 0.9385, 0.6941], ["O", 0.5695, 0.7194, 0.5464], ["Al", 0.6461, 0.1522, 0.5355], ["O", 0.0112, 0.1451, 0.5672], ["Hf", 0.081, 0.2616, 0.9075], ["O", 0.3793, 0.3985, 0.6931], ["O", 0.0565, 0.4246, 0.8138], ["Hf", 0.3989, 0.6598, 0.5541]]}, "structure_after_r2scan": {"lattice_angstrom": [[11.347, 0.0, 0.0], [0.0, 11.347, 0.0], [0.0, 0.0, 30.949]], "sites_fractional": [["Al", 0.02, 0.0032, 0.4594], ["Ga", 0.2155, 0.2276, 0.4591], ["Al", 0.9521, 0.5191, 0.4711], ["Ga", 0.2041, 0.7045, 0.4619], ["Al", 0.558, 0.0435, 0.4613], ["Ga", 0.7674, 0.2696, 0.4508], ["Al", 0.5052, 0.5089, 0.4613], ["Ga", 0.7137, 0.7345, 0.4457], ["As", 0.1083, 0.3826, 0.4201], ["As", 0.3793, 0.1257, 0.4202], ["As", 0.1299, 0.8675, 0.4139], ["As", 0.3618, 0.6142, 0.4147], ["As", 0.6183, 0.3777, 0.4116], ["As", 0.8832, 0.1211, 0.4133], ["As", 0.6114, 0.8869, 0.4091], ["As", 0.8679, 0.6258, 0.4095], ["Al", 0.0029, 0.2529, 0.3681], ["Ga", 0.256, 0.9978, 0.3693], ["Al", 0.0007, 0.7511, 0.3667], ["Ga", 0.2427, 0.4896, 0.3683], ["Al", 0.4953, 0.2474, 0.3678], ["Ga", 0.7531, 0.0012, 0.3659], ["Al", 0.4874, 0.7448, 0.3675], ["Ga", 0.7453, 0.498, 0.3653], ["As", 0.1246, 0.125, 0.3208], ["As", 0.3754, 0.375, 0.3208], ["As", 0.1246, 0.625, 0.3208], ["As", 0.3754, 0.875, 0.3208], ["As", 0.6246, 0.125, 0.3208], ["As", 0.8754, 0.375, 0.3208], ["As", 0.6246, 0.625, 0.3208], ["As", 0.8754, 0.875, 0.3208], ["Al", 0.0, 0.0, 0.275], ["Ga", 0.25, 0.25, 0.275], ["Al", 0.0, 0.5, 0.275], ["Ga", 0.25, 0.75, 0.275], ["Al", 0.5, 0.0, 0.275], ["Ga", 0.75, 0.25, 0.275], ["Al", 0.5, 0.5, 0.275], ["Ga", 0.75, 0.75, 0.275], ["As", 0.1246, 0.375, 0.2292], ["As", 0.3754, 0.125, 0.2292], ["As", 0.1246, 0.875, 0.2292], ["As", 0.3754, 0.625, 0.2292], ["As", 0.6246, 0.375, 0.2292], ["As", 0.8754, 0.125, 0.2292], ["As", 0.6246, 0.875, 0.2292], ["As", 0.8754, 0.625, 0.2292], ["Al", 0.0, 0.25, 0.1833], ["Ga", 0.25, 0.0, 0.1833], ["Al", 0.0, 0.75, 0.1833], ["Ga", 0.25, 0.5, 0.1833], ["Al", 0.5, 0.25, 0.1833], ["Ga", 0.75, 0.0, 0.1833], ["Al", 0.5, 0.75, 0.1833], ["Ga", 0.75, 0.5, 0.1833], ["As", 0.1246, 0.125, 0.1375], ["As", 0.3754, 0.375, 0.1375], ["As", 0.1246, 0.625, 0.1375], ["As", 0.3754, 0.875, 0.1375], ["As", 0.6246, 0.125, 0.1375], ["As", 0.8754, 0.375, 0.1375], ["As", 0.6246, 0.625, 0.1375], ["As", 0.8754, 0.875, 0.1375], ["Al", 0.0075, 0.995, 0.0877], ["Ga", 0.2488, 0.2524, 0.0923], ["Al", 0.9996, 0.5009, 0.0923], ["Ga", 0.2457, 0.7611, 0.0885], ["Al", 0.4987, 0.0034, 0.0909], ["Ga", 0.7487, 0.2461, 0.0897], ["Al", 0.499, 0.4971, 0.0917], ["Ga", 0.7568, 0.7474, 0.0932], ["As", 0.1224, 0.3754, 0.0466], ["As", 0.376, 0.136, 0.0452], ["As", 0.1338, 0.8854, 0.0337], ["As", 0.3761, 0.6289, 0.0483], ["As", 0.6133, 0.3642, 0.0438], ["As", 0.8769, 0.1173, 0.042], ["As", 0.6358, 0.8793, 0.0498], ["As", 0.8915, 0.6357, 0.0458], ["Al", 0.0176, 0.2346, 0.0008], ["Ga", 0.251, 0.0543, 0.9878], ["Al", 0.0121, 0.7421, 0.9856], ["Ga", 0.2318, 0.5238, 0.006], ["Al", 0.4945, 0.2368, 0.9902], ["Ga", 0.7852, 0.9569, 0.9987], ["Al", 0.522, 0.7405, 0.0077], ["Ga", 0.7384, 0.5169, 0.0169], ["O", 0.1293, 0.1649, 0.968], ["O", 0.4462, 0.1429, 0.6542], ["O", 0.5354, 0.6995, 0.7005], ["Al", 0.8179, 0.2582, 0.6791], ["Hf", 0.0974, 0.87, 0.7126], ["O", 0.243, 0.254, 0.5201], ["Al", 0.1496, 0.9592, 0.8618], ["Al", 0.9803, 0.5275, 0.8437], ["O", 0.8384, 0.9815, 0.6418], ["Al", 0.6842, 0.6184, 0.5236], ["O", 0.9649, 0.9054, 0.4968], ["Hf", 0.3548, 0.3603, 0.5554], ["O", 0.2748, 0.4928, 0.9491], ["O", 0.8665, 0.3791, 0.4829], ["Al", 0.5138, 0.1184, 0.7927], ["Hf", 0.4811, 0.8132, 0.6395], ["O", 0.4613, 0.6296, 0.623], ["O", 0.3276, 0.6082, 0.7092], ["Hf", 0.6568, 0.8703, 0.5562], ["O", 0.2687, 0.5137, 0.5676], ["O", 0.5102, 0.1933, 0.5603], ["O", 0.4815, 0.8312, 0.9655], ["O", 0.5063, 0.7132, 0.8526], ["Al", 0.4025, 0.8153, 0.879], ["O", 0.3336, 0.777, 0.5935], ["Hf", 0.1519, 0.6029, 0.6935], ["O", 0.1688, 0.0987, 0.8851], ["O", 0.5798, 0.9694, 0.7934], ["Hf", 0.1903, 0.8721, 0.6065], ["Hf", 0.1773, 0.6229, 0.916], ["Hf", 0.6972, 0.6507, 0.8419], ["O", 0.726, 0.9373, 0.94], ["O", 0.398, 0.8182, 0.7698], ["O", 0.3376, 0.5796, 0.7981], ["Al", 0.9325, 0.1597, 0.755], ["Hf", 0.8487, 0.3926, 0.9108], ["O", 0.7782, 0.6494, 0.6822], ["O", 0.7576, 0.2552, 0.557], ["Hf", 0.3101, 0.9717, 0.787], ["O", 0.7214, 0.6921, 0.9095], ["O", 0.1709, 0.7358, 0.7466], ["O", 0.4028, 0.2906, 0.9491], ["Hf", 0.828, 0.7795, 0.638], ["O", 0.6221, 0.446, 0.6666], ["Hf", 0.8536, 0.1222, 0.5983], ["Al", 0.3679, 0.2795, 0.6489], ["O", 0.3028, 0.7155, 0.5082], ["O", 0.5306, 0.5131, 0.9199], ["O", 0.6094, 0.2354, 0.8052], ["O", 0.5791, 0.5036, 0.8291], ["O", 0.9397, 0.6269, 0.623], ["O", 0.4148, 0.0943, 0.7485], ["O", 0.3349, 0.9516, 0.6426], ["O", 0.9744, 0.5837, 0.7097], ["Hf", 0.2224, 0.4448, 0.8291], ["O", 0.2447, 0.2029, 0.6816], ["O", 0.1276, 0.6346, 0.9816], ["O", 0.0631, 0.2418, 0.7344], ["O", 0.7182, 0.3291, 0.8717], ["Al", 0.4014, 0.4285, 0.9195], ["Hf", 0.5478, 0.9767, 0.9438], ["O", 0.5201, 0.9245, 0.8818], ["Al", 0.8648, 0.5259, 0.6621], ["Hf", 0.0945, 0.5718, 0.5888], ["Al", 0.9766, 0.9377, 0.8093], ["O", 0.6735, 0.4844, 0.5559], ["O", 0.336, 0.5143, 0.8745], ["O", 0.5117, 0.9377, 0.5909], ["Hf", 0.0844, 0.1341, 0.6762], ["O", 0.9608, 0.8293, 0.7704], ["Al", 0.6483, 0.5847, 0.9409], ["O", 0.6936, 0.7058, 0.778], ["O", 0.755, 0.8283, 0.8491], ["O", 0.8616, 0.3965, 0.6995], ["O", 0.6537, 0.1658, 0.4784], ["O", 0.8511, 0.5839, 0.5179], ["Hf", 0.7921, 0.1951, 0.8334], ["Hf", 0.845, 0.4162, 0.5497], ["O", 0.2957, 0.7416, 0.9102], ["O", 0.9464, 0.2963, 0.9561], ["O", 0.7372, 0.0332, 0.5619], ["O", 0.4439, 0.4708, 0.5127], ["O", 0.2929, 0.2364, 0.5999], ["O", 0.1189, 0.5981, 0.8531], ["Hf", 0.3998, 0.0755, 0.5942], ["O", 0.586, 0.1259, 0.9727], ["Hf", 0.9664, 0.4312, 0.7542], ["Al", 0.4433, 0.5772, 0.8405], ["O", 0.2897, 0.8932, 0.8492], ["O", 0.6553, 0.8033, 0.623], ["Hf", 0.2437, 0.3204, 0.7328], ["O", 0.4564, 0.3816, 0.6123], ["Al", 0.3844, 0.033, 0.693], ["O", 0.569, 0.9853, 0.5128], ["O", 0.8182, 0.4306, 0.617], ["O", 0.1465, 0.4624, 0.7382], ["Hf", 0.853, 0.7103, 0.7412], ["Hf", 0.5798, 0.8308, 0.7423], ["Al", 0.6438, 0.9394, 0.8454], ["O", 0.7423, 0.8808, 0.7231], ["O", 0.1165, 0.1046, 0.484], ["O", 0.837, 0.8105, 0.5744], ["O", 0.101, 0.9779, 0.6497], ["O", 0.3623, 0.0518, 0.9373], ["O", 0.8984, 0.0685, 0.8002], ["O", 0.1475, 0.5016, 0.6431], ["O", 0.0165, 0.4488, 0.5571], ["O", 0.8317, 0.5386, 0.8642], ["O", 0.0158, 0.4355, 0.8964], ["Hf", 0.3451, 0.1786, 0.8888], ["Hf", 0.8542, 0.8214, 0.9108], ["O", 0.898, 0.8521, 0.9755], ["O", 0.2364, 0.0193, 0.5664], ["Hf", 0.9396, 0.7586, 0.5245], ["O", 0.9057, 0.575, 0.788], ["O", 0.8113, 0.1388, 0.7164], ["O", 0.4561, 0.3149, 0.8722], ["O", 0.0566, 0.6387, 0.4867], ["O", 0.1321, 0.9828, 0.8035], ["O", 0.9975, 0.907, 0.8662], ["O", 0.7479, 0.7733, 0.5041], ["Al", 0.1453, 0.1316, 0.5409], ["O", 0.7629, 0.4824, 0.9559], ["O", 0.6272, 0.6338, 0.9938], ["O", 0.923, 0.2264, 0.8763], ["O", 0.156, 0.7618, 0.6613], ["O", 0.3927, 0.1003, 0.8306], ["Al", 0.316, 0.688, 0.7583], ["O", 0.6256, 0.6032, 0.4705], ["O", 0.7089, 0.068, 0.8611], ["O", 0.2444, 0.9764, 0.7233], ["O", 0.9325, 0.8236, 0.69], ["O", 0.8697, 0.2893, 0.7807], ["O", 0.2978, 0.3242, 0.7912], ["O", 0.999, 0.719, 0.9254], ["O", 0.0829, 0.7545, 0.5699], ["O", 0.2219, 0.3142, 0.8796], ["Al", 0.5832, 0.3506, 0.8442], ["Al", 0.8427, 0.9842, 0.6993], ["Hf", 0.6428, 0.3668, 0.6108], ["O", 0.9939, 0.0298, 0.721], ["Hf", 0.4776, 0.5408, 0.6757], ["O", 0.7196, 0.221, 0.6378], ["O", 0.9485, 0.2112, 0.6493], ["O", 0.5018, 0.9232, 0.6942], ["O", 0.5643, 0.7071, 0.5464], ["Al", 0.643, 0.1383, 0.5354], ["O", 0.0082, 0.1322, 0.5679], ["Hf", 0.0729, 0.2476, 0.9075], ["O", 0.3736, 0.3831, 0.6931], ["O", 0.0519, 0.411, 0.8133], ["Hf", 0.3932, 0.6475, 0.5538]]}, "definitions": "The barrier for holes is the channel's valence edge less the insulator's, and that for electrons is the insulator's conduction edge less the channel's. By our own rule, the glass's valence edge passes over one filled level for every 20 anions, which in oxides usually puts it 0.2 to 0.7 eV under the highest, and with nitrogen can put it further. Its conduction edge passes over up to as many empty levels that are spread over fewer than ten atoms.", "run_times": ["r²SCAN and HSE06 on the channel's crystal in our DFT code (8 atoms): 41 s on 16 vCPUs (AMD EPYC).", "melt, quench and vibrations of the glass with PET-MAD, 6 runs (112 atoms): 1,629 to 2,533 s each on 4 vCPUs (AMD EPYC).", "r²SCAN relaxation of the glass in our DFT code, 6 runs (112 atoms): 223 to 724 s each on 16 vCPUs (AMD EPYC, Intel Xeon).", "levels of the glass in our DFT code, once with HSE06 and twice with dielectric-dependent PBE0, 6 runs (112 atoms): 414 to 774 s each on 16 vCPUs (AMD EPYC, Intel Xeon).", "melt and quench of the insulator on the channel with PET-MAD, 10 runs (240 atoms): 598 to 1,535 s each on 16 vCPUs (AMD EPYC, Intel Xeon).", "r²SCAN relaxation of the stack in our DFT code, 10 runs (240 atoms): 207 to 866 s each on 16 vCPUs (AMD EPYC, Intel Xeon)."]}